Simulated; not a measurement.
{"formula": "Cs2ZrSb2", "space_group": "Ibam", "property": "Mössbauer parameters", "of": {"nucleus": "121Sb"}, "method": {"name": "r²SCAN+rVV10", "program": "dft", "known_error": "In our tests its isomer shifts missed 16 measured ones by 0.5 mm/s on average, and its quadrupole couplings missed 83 measured ones of various elements, three of them Sb's, by 10% in the median."}, "notes": ["The parameters are for atoms at rest. Velocities are for the γ ray of 37.13 keV. The coupling is eQVzz, for the ground level's tabulated quadrupole moment Q of −543 mb (Stone, IAEA, INDC(NDS)-0833, 2021).", "The isomer shift is against InSb, from the density at the nucleus by a straight line that is fitted to the measured shifts of 16 sites. In our tests that line put InSb itself at +0.47 mm/s, and not at zero. How well it ranks similar crystals hasn't been tested.", "Spin–orbit coupling is left out, which can move the gradients at and beside Sb. In our tests it moved some heavy elements' by next to nothing, and Bi's in Bi₂Se₃ by over half.", "The remaining notes are on the crystal's structure and ground state.", "Without spin–orbit coupling, a narrow gap in r²SCAN+rVV10 of a compound of Sb, Te, Hg or Tl can be too wide as well as too narrow."], "structure": {"cell": {"a": 8.227, "b": 15.456, "c": 7.338}, "sites": [["Cs", "8j", 0.1497, 0.3485, 0], ["Zr", "4a", 0, 0, 0.25], ["Sb", "8j", 0.182, 0.0992, 0]], "relaxed_in": "r²SCAN+rVV10", "starting_structure": "a guess, made by putting other elements into another crystal's structure, and relaxing or resizing it with learned potentials"}, "values": {"sites": {"Sb": {"isomer_shift_mm_per_s": 0.79, "quadrupole_coupling_mm_per_s": -6.48, "Vzz_1e21_V_per_m2": 14.8, "asymmetry": 0.25, "Vzz_axis": "at 89° to its shortest bond (to Zr)"}}}, "ground_state": {"method": "r²SCAN+rVV10", "program": "dft", "energy_above_hull_meV_per_atom": 28, "magnetic_order": "none"}, "notes_on_the_results": {"notes": ["By Löwdin's projections, Sb's valence shell holds 1.62 s and 3.92 p electrons, of which the p orbital along the axis of Vzz holds 1.28 electrons, and the two across it 1.32 each on average. These counts move charge from anions to cations, so they compare only between sites with like neighbours, and to about 0.03 electron. In our tests an imbalance of under 0.2 electron followed the gradient poorly. In a few test crystals an s electron was worth about −19 mm/s of shift, and a p electron +1."]}, "run_times": {"this_property": ["r²SCAN+rVV10 single point with electric field gradients (10 atoms, 75 k-points): 36 s on 4 vCPUs (Intel Xeon).", "r²SCAN+rVV10 single point (10 atoms, 75 k-points): 49 s on 4 vCPUs (Intel Xeon).", "Together these used 5.7 vCPU-minutes."]}}